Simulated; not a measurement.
{"formula": "V3MoRu", "space_group": "C2/m", "property": "electric field gradients and quadrupole couplings", "method": {"name": "r²SCAN", "program": "dft", "known_error": "In our tests on 74 crystals, 83 quadrupole couplings of various elements lay typically 10% from the measured ones, and within 25% four times in five, though small ones can be far off."}, "notes": ["The gradients are for atoms at rest. Vzz is the tensor's principal value of largest size. A coupling is the size of eQVzz/h, for the isotope's tabulated quadrupole moment Q (Stone, IAEA, INDC(NDS)-0833, 2021). A site's number counts its element's sites in the structure's order."], "caution": "Some of these results are doubtful; see the notes after them.", "values": {"sites": {"V1": {"Vzz_1e21_V_per_m2": 0.97, "asymmetry": 0.04, "Vzz_axis": "at 59° to its shortest bond (to V)", "isotope": "51V", "quadrupole_coupling_size_MHz": 1.23, "highest_NQR_line_MHz": 0.263}, "V2": {"Vzz_1e21_V_per_m2": -0.22, "asymmetry": 0.24, "Vzz_axis": "at 41° to its shortest bond (to Ru)", "isotope": "51V", "quadrupole_coupling_size_MHz": 0.28, "highest_NQR_line_MHz": 0.06}, "V3": {"Vzz_1e21_V_per_m2": -0.29, "asymmetry": 0.47, "Vzz_axis": "at 60° to its shortest bond (to Ru)", "isotope": "51V", "quadrupole_coupling_size_MHz": 0.371, "highest_NQR_line_MHz": 0.078}, "Mo": {"Vzz_1e21_V_per_m2": -0.3, "asymmetry": 0.75, "isotope": "95Mo", "quadrupole_coupling_size_MHz": 0.16, "highest_NQR_line_MHz": 0.044}, "Ru": {"Vzz_1e21_V_per_m2": -1.63, "asymmetry": 0.1, "isotope": "101Ru", "quadrupole_coupling_size_MHz": 18.1, "highest_NQR_line_MHz": 5.43}}}, "structure": {"cell": {"a": 12.459, "b": 4.252, "c": 5.204, "beta": 97.96}, "sites": [["V", "4i", 0.0021, 0, 0.2484], ["V", "4i", 0.1985, 0, 0.6503], ["V", "4i", 0.3997, 0, 0.0497], ["Mo", "4i", 0.3992, 0, 0.5509], ["Ru", "4i", 0.1997, 0, 0.1444]], "relaxed_in": "r²SCAN", "starting_structure": "a guess, made by putting other elements into another crystal's structure, and relaxing or resizing it with learned potentials"}, "ground_state": {"method": "r²SCAN", "program": "dft", "energy_above_hull_meV_per_atom": 0, "magnetic_order": "none"}, "notes_on_the_results": {"notes": ["At V2, a coarser mesh of k-points changes the gradient by 11%.", "At V3, a coarser mesh of k-points changes the gradient by 10%.", "By Löwdin's projections, V1's d orbitals hold 3.94 electrons, and dxy + dx²−y² − (dxz + dyz)/2 − dz² is +0.02, with z along the axis of Vzz; V2's d orbitals hold 3.86 electrons, and dxy + dx²−y² − (dxz + dyz)/2 − dz² is +0.05, with z along the axis of Vzz; V3's d orbitals hold 3.90 electrons, and dxy + dx²−y² − (dxz + dyz)/2 − dz² is +0.01, with z along the axis of Vzz. These counts move charge from anions to cations, so they compare only between sites with like neighbours, and to about 0.03 electron. A positive imbalance makes Vzz more positive, but uneven p orbitals, which aren't counted, often outweigh it.", "At Mo and Ru, a coarser mesh of k-points may change the gradient by up to a quarter, or by 0.04 × 10²¹ V/m² where it is small."]}, "run_times": {"this_property": ["r²SCAN single point with electric field gradients, 2 runs (10 atoms): 29 s (1,440 k-points) and 40 s (3,234 k-points) on 16 vCPUs (AMD EPYC).", "r²SCAN single point (10 atoms, 672 k-points): 23 s on 16 vCPUs (AMD EPYC).", "Together these used 25 vCPU-minutes."]}}